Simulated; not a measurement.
{"formula": "Ba2NiPtO6", "space_group": "Fm-3m", "property": "Bader charges", "method": {"name": "r²SCAN+U (U = 2.4 eV on Ni), with Bader's analysis of the density", "program": "our DFT code", "known_error": "In our tests on over 100 crystals, our DFT code's and VASP's mean charges of an element differed by 0.01 e in the median, and by about 0.3 e at most, in perchlorates, where our DFT code's match a calculation with all the electrons."}, "notes": ["A Bader charge is not an oxidation state: in a salt it's usually smaller, and in an alloy it also counts how the atoms share the space.", "Our own script averages the atoms' charges, and gives any maximum of the density on a bond between two like atoms of a non-metal or metalloid to those atoms.", "Electrons between the atoms, as in an electride, count as an atom's unless the density has a maximum there.", "The values leave out spin–orbit coupling.", "The remaining notes are on the crystal's structure and ground state.", "The magnetic orders were compared without spin–orbit coupling, which is strong on Pt, and can change which is lowest.", "r²SCAN+U can choose the wrong magnetic order, or give one to a crystal that really has none."], "caution": "The crystal's structure or ground state is in some doubt; see the notes after the results.", "values": {"mean_charges_e": {"Ba": 1.6, "Ni": 1.43, "Pt": 1.91, "O": -1.09}, "mean_basin_volumes_Å3": {"Ba": 20.8, "Ni": 8.5, "Pt": 10.9, "O": 11.7}}, "structure": {"cell": {"a": 8.066}, "sites": [["Ba", "8c", 0.25, 0.25, 0.25], ["Ni", "4a", 0, 0, 0], ["Pt", "4b", 0.5, 0.5, 0.5], ["O", "24e", 0.2567, 0, 0]], "relaxed_in": "r²SCAN+U (U = 2.4 eV on Ni)", "starting_structure": "a calculated one from the Alexandria database"}, "ground_state": {"method": "r²SCAN+U", "program": "our DFT code", "energy_above_hull_meV_per_atom": 64, "magnetic_order": "ferromagnetic"}, "notes_on_the_results": {"notes": ["The remaining notes are on the crystal's structure and ground state.", "The crystal comes out as a metal with its U, which suits insulators: a U favours moments, and an order of charges or orbitals that would open a gap can be missed."]}, "run_times": {"this_property": ["Our DFT code, r²SCAN+U single point with Bader charges (10 atoms, 864 k-points, spin-polarised): 51 s on 4 vCPUs (Intel Xeon)."]}}